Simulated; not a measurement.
{"formula": "Nb3WIr4", "space_group": "Pmmm", "property": "vacancy", "of": {"defect": "W vacancy", "charge": 0}, "method": {"name": "r²SCAN supercell, relaxed in a fixed cell", "program": "dft", "known_error": "In 25 pure metals the vacancy's energy was 0.3 eV from the measured one on average and up to 1.1 eV off; no alloy or metallic compound was checked, and of magnetic compounds only two oxides, whose O vacancies were 0.3 and 0.9 eV too high."}, "notes": ["It is in a supercell of 64 atoms that repeats every 11.1 Å.", "The values leave out spin–orbit coupling."], "caution": "Some of these results are doubtful; see the notes after them.", "structure": {"cell": {"a": 3.884, "b": 3.999, "c": 8.042}, "sites": [["Nb", "1a", 0, 0, 0], ["Nb", "2r", 0, 0.5, 0.2605], ["W", "1c", 0, 0, 0.5], ["Ir", "1f", 0.5, 0.5, 0], ["Ir", "1h", 0.5, 0.5, 0.5], ["Ir", "2s", 0.5, 0, 0.2542]], "relaxed_in": "r²SCAN", "starting_structure": "a calculated one from the Alexandria database"}, "values": {"formation_energy_with_its_atom_put_in_its_element_eV": 2.05, "the_same_with_no_atom_moved_eV": 2.64, "element_as": "bcc W (space group Im-3m)", "change_of_net_moment_muB": 0.0}, "ground_state": {"method": "r²SCAN", "program": "dft", "energy_above_hull_meV_per_atom": 23, "magnetic_order": "none"}, "notes_on_the_results": {"notes": ["The energy with no atom moved is rough, since it adds the gain by relaxing as found on the relaxation's coarser k-points.", "Relaxing moves the nearest atoms: 8 Ir by 0.04 Å outwards; 4 Nb by 0.25 Å inwards.", "The final run's finer k-points raised the vacancy's energy by 0.25 eV, which is included. A learned potential (PET-OMat) gave DFT its first guess, and found no other low minimum by pushing the atoms around this vacancy.", "The crystal lies above a mixture that has elemental W, so W's chemical potential in it may be above the element's, which would raise the energy by as much."]}, "run_times": {"this_property": ["The learned potential PET-OMat, relaxations of a supercell with a vacancy (63 atoms, 1 defect position): 27 s on 16 vCPUs (Intel Xeon).", "r²SCAN relaxation in a fixed cell, 2 runs (16 k-points): 69 s (64 atoms, 6 steps) and 81 s (63 atoms, 7 steps) on 16 vCPUs (Intel Xeon).", "r²SCAN single point, 5 runs: from 17 s (8 atoms, 1,152 k-points) to 2.7 min (63 atoms, 16 k-points, spin-polarised) on 16 vCPUs, summing to 7.6 min.", "r²SCAN single point (8 atoms, 128 k-points): 10 s on 4 vCPUs (Intel Xeon).", "Together these used 2.8 vCPU-hours.", "Its runs, timed or not, include those on the perfect crystal, but not any shared ones behind its element's energy."]}}